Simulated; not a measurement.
{"fragment": "Zr(CH3)Cp", "formula": "ZrC6H8", "abbreviations": {"Cp": "cyclopentadienyl, C5H5"}, "face": "D0₂₃-ZrAl₃(110)", "about": "Part of a network of reactions for the thermal atomic layer deposition of ZrAl3 on itself. The slab was cut from the crystal at rev-vdW-DF2's lattice (a = 4.007, c = 17.296 Å), and is 8.6 Å thick, with its lowest 57% of atoms held and Al outermost. In rev-vdW-DF2 it had the lowest surface energy of 26 endings of 5 low-index faces that aren't polar, each in its smallest cell, at chemical potentials midway between those of the film's equilibria with its two neighbouring solids. In rev-vdW-DF2's tests of this slab with Cl, CO and an adatom, a finer k-mesh than the energies' moved an energy of adsorption by up to 0.03 eV (1.9%), a wider cell (where the site was the same) by 0.01 eV (0.7%), and more held layers by 0.05 eV (3.6%), where the percentages are of those energies' mean size. The film is taken to be this form of the crystal, though it may grow in another, or be amorphous.", "method": "Plane-wave PAW DFT. rev-vdW-DF2 made the structures and vibrations, from starts that learned potentials proposed, and r²SCAN+rVV10, optB88-vdW and RPBE are single points on those structures. optB88-vdW is close kin to rev-vdW-DF2, so their agreement shows little, and RPBE has no dispersion, so it binds large fragments too weakly. A star marks what is adsorbed. Each fragment is alone in its cell on a clean face, where a film that grows is crowded and rough. Energies are electronic, with no zero-point energy unless they say so. The slab is Al66Zr18, with its lowest 48 atoms held, in a cell of 1.47 nm² by 27.5 Å, with a dipole correction. Its k-mesh is 2×2 shifted for structures and 3×3 shifted for energies, which are extrapolated from a Gaussian smearing of 0.2 eV. Each energy had a search for lower electronic states. rev-vdW-DF2's also tested for a magnet, and the other methods have spin only where it found one. Free molecules and solids were relaxed in rev-vdW-DF2 too, in cells and meshes of their own, and each method has one cutoff for them and the slab. Atoms count as bonded within 1.22 times the sum of their covalent radii plus 0.1 Å, and hollows of different stacking aren't told apart. Wavenumbers are with the slab held still, so by the reduced mass the stretch of a bond to one of its atoms is too low, by up to about half where that atom is much the lighter.", "search": "The learned potential PET-MAD relaxed 112 starts, which were made by docking it at random sites. It then tried 96 changes to the lowest. Another learned potential relaxed 144 more starts. DFT relaxed 4 of the proposed structures.", "known_errors": ["Against 9 binding energies of H, O and small molecules on Ru, Rh and Ir, derived from measurements, the mean absolute error was 0.33 eV (29% of the mean size) in rev-vdW-DF2, 0.49 (43%) in r²SCAN+rVV10, 0.33 (29%) in optB88-vdW and 0.29 (25%) in RPBE. In rev-vdW-DF2, all of them were too strong. RPBE's error is mostly that of NH₃ and two alkanes, which it binds too weakly or not at all. In rev-vdW-DF2, 7 differences between them of over 0.2 eV (0.61 on average) were 25% off, and 100% had the right sign. So rev-vdW-DF2 missed our pass mark (0.2 eV and 25%, with differences under 50% off and 85% right in sign). Trends between faces are barely tested. No measured case had a halogen, a precursor or a large ligand, or was on Mo or a compound.", "In all 26 whole reactions that were checked against tabulated enthalpies (of metal halides, carbonyls and RuO₄), all four methods put the way from the gaseous precursor to the film too far uphill, by a mean 1.6 to 1.9 eV a molecule (47% to 57% of the mean size). Their spread doesn't show this error, and how it's shared among the steps is unknown.", "A random 75 early fragments were searched again, about three times as hard and from another seed. In rev-vdW-DF2 that found a state over 0.1 eV lower (3% of a mean formation energy) in 6 of them, by at most 0.8 eV. The larger ones among them had had about 50 to 65 starts on PET-MAD, where later ones have 112."], "first_starts_that_became_something_else_on_PET-MAD": {"ZrH(cyclo[CCHCHCHCH])(CH3)*": 2}, "formation_energy_eV": {"reaction": "Zr(solid) + 6 CH4(g) → Zr(CH3)(Cp)* + 8 H2(g)", "rev-vdW-DF2": 3.81, "r²SCAN+rVV10": 4.26, "optB88-vdW": 3.77, "RPBE": 5.28, "range": "1.51 eV, 35% of their mean size (0.49 eV without RPBE)", "signs": "agree"}, "in_rev-vdW-DF2": {"bonded": "Zr to 5 Al; C to 1 Al", "bonds_to_the_slab_Å": {"Zr1–Al(s)": [2.83, 2.87, 2.89, 2.98, 3.08], "C2–Al(s)": [2.15]}, "own_bonds_Å": {"Zr1–C2": 2.46, "Zr1–C6": 2.56, "Zr1–C8": 2.56, "C6–C8": 1.42, "Zr1–C10": 2.52, "C8–C10": 1.43, "Zr1–C12": 2.5, "C10–C12": 1.42, "Zr1–C14": 2.52, "C6–C14": 1.42, "C12–C14": 1.43}, "bader_charge_e": 0.03, "bader_charges_e": {"Zr1": 1.3, "C2": -0.75, "C6": -0.14, "C8": -0.2, "C10": -0.16, "C12": -0.15, "C14": -0.15}, "work_function_eV": {"clean": 4.21, "with_it": 3.8}, "largest_move_of_a_slab_atom_Å": 0.31, "wavenumbers_cm-1": "50 71 73 102 107 137 152 263 289 299 303 323 357 520 582 593 596 766 773 794 821 826 871 875 996 1000 1045 1053 1112 1176 1242 1348 1357 1367 1390 1414 1421 2862 2914 3004 3086 3127 3138 3144 3152", "poses_and_their_eV_above_it_on_the_structures_mesh": [["Zr to 5 Al; C to 1 Al", 0.0], ["Zr to 4 Al and 1 Zr; C to 1 Al", 0.45], ["Zr to 4 Al and 1 Zr; C to 1 Al", 0.48]], "structure_Å": "Zr1 0.00 0.00 1.39; C2 -0.19 2.30 2.24; H3 0.84 2.24 2.65; H4 -0.36 3.39 2.11; H5 -0.93 2.01 3.00; C6 -1.09 -1.88 2.75; H7 -1.94 -2.41 2.34; C8 0.28 -2.24 2.58; H9 0.64 -3.17 2.14; C10 1.08 -1.28 3.26; H11 2.17 -1.31 3.35; C12 0.21 -0.34 3.85; H13 0.51 0.52 4.45; C14 -1.13 -0.70 3.53; H15 -2.03 -0.17 3.83; Al(s) -0.04 0.06 -1.44; Al(s) -2.55 0.44 0.10; Al(s) -0.52 2.52 0.13; Al(s) 0.56 -2.49 -0.32; Al(s) 2.51 -0.48 -0.16"}, "run_times": ["a search for a fragment's poses with the learned potential PET-MAD (99 atoms): 1,359 s on 16 vCPUs (Intel Xeon).", "relaxations with a learned potential, and not DFT (99 atoms): 28 s on one shared H100.", "rev-vdW-DF2 relaxation of a slab, 5 runs (84 to 99 atoms): 34 to 560 s each on 16 vCPUs (AMD EPYC, Intel Xeon).", "rev-vdW-DF2 single point on a slab, with a search for lower electronic states, 3 runs (84 to 99 atoms): 20 to 374 s each on 16 vCPUs (AMD EPYC, Intel Xeon).", "r²SCAN+rVV10 single point on a slab, with a search for lower electronic states, 2 runs (84 to 99 atoms): 112 s each on 16 vCPUs (AMD EPYC).", "optB88-vdW single point on a slab, with a search for lower electronic states, 2 runs (84 to 99 atoms): 71 to 96 s each on 16 vCPUs (AMD EPYC, Intel Xeon).", "RPBE single point on a slab, with a search for lower electronic states, 2 runs (84 to 99 atoms): 30 to 59 s each on 16 vCPUs (AMD EPYC, Intel Xeon).", "rev-vdW-DF2 force constants of an adsorbate by finite differences in the DFT code, 3 runs (99 atoms): 369 to 1,056 s each on 16 vCPUs (AMD EPYC, Intel Xeon)."]}